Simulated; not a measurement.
{"what": "The least recoil energy that knocks F off a surface, as in sputtering and in the ion step of plasma atomic layer etching", "surface": "Si₀.₅Ge₀.₅(100)-(2×1), with one H on each dimer atom, then modified (H replaced by F: 1 in the cell, or 0.8 per nm²)", "kick": "It's given to the F atom, along the outward normal.", "series": "Other records change the material, its ending, the modifier, its coverage, the kicked atoms or the angle.", "method": "Born–Oppenheimer molecular dynamics in plane-wave PAW DFT, with r²SCAN in VASP, a cutoff of 400 eV and no dipole correction. It has a shifted 2×2 mesh, Gaussian smearing of 0.08 eV, whose free energy it follows, and the PAW files F, Ge, H and Si.", "search": "The kicked atoms are given one common velocity, and the rest start still, at 0 K. Velocity Verlet moves them on VASP's forces, with no thermostat and a time step that keeps each move under about 0.1 Å. As bonds stretch, the electrons are solved again from spin-polarised starts, and a lower state is taken. A trial near the threshold then goes back to about where that state became the lower. The energy that it still gains is added to the outward motion of the kicked atoms and their ligands. A trial ends once the leading atom has turned back, or has come clear, with whatever it carries, by 2.5 Å more than the covalent radii's sum and at least 4 Å, or by 0.8 Å less once it's over the whole slab and pulled by under 0.2 eV/Å. One that does neither in 1.6 ps or 700 steps, or that nears the slab's next image, counts as not leaving. One that is clear counts as leaving if it has energy to spare. That is its kinetic energy along the normal, less the binding that remains and the numerical drift of the total energy, of which a hot molecule, or one with atoms that weren't kicked, is charged only its rise's share. The binding comes from the slab and the fragment calculated apart, each neutral and as it stands. Kicks are tried until one that takes it off and one that doesn't lie within 6%. That assumes that a stronger kick never does less, which can fail where the atom runs into others or can take them with it. Where that seemed likely, a weaker kick was tried too.", "limits": "This is one site and one direction, and counts only the first flight. What leaves is taken to be neutral, and the electrons stay in their lowest state that was found. Their total spin is free to change, which a real flight may be too quick for, and would then cost more. There are no vibrations, which would spread the threshold, and no spin–orbit coupling, which would lower it for a heavy open-shell atom. It isn't the ion energy at which sputtering begins, since an ion passes on only part of its energy, and that has to be turned outwards.", "check_against_measurements": "Three thresholds in r²SCAN were checked against electron-beam damage. A threshold's largest part is the energy to free an atom, which was checked by 24 elements' cohesive energies, without zero-point or spin–orbit terms. In r²SCAN those are a mean of 0.36 eV (6%) off, and the differences between elements 0.51 eV (25%), of which 94% have the right sign. The three thresholds meet the marks that were set beforehand, and those differences miss theirs, of 20%. Neither check has a surface of this sort, so it's unchecked.", "slab": "FGe₂₈H₂₃Si₂₈, over 122 Å². The slab was cut from the bulk crystal, with 7 atomic layers and an H-capped back. The lowest 2 layers and their H are held. Of the surface before its modification: The alloy is one random arrangement, with each layer half Ge and every dimer Si–Ge, whereas Ge gathers at a real face. The modified layer is the lowest, in r²SCAN+rVV10 in our DFT code, of those that learned potentials proposed after 5,325 trial structures. A plasma leaves a layer that is less ordered, and often thicker. Its lattice is r²SCAN+rVV10's, from our DFT code. Its free atoms were relaxed in r²SCAN in VASP, to a largest force of 0.04 eV/Å.", "threshold_in_r²SCAN": {"eV": 6.65, "between_eV": [6.42, 6.773], "found": "where the spare energy vanishes, by interpolation", "the_F_leaves_just_above_it_as": "F", "ratio_to_the_frozen_removal_energy": 1.14}, "the_kicked_atoms": {"about": "In r²SCAN, before the kick. Bonds are judged by distance, up to 1.25 times the covalent radii's sum, but none is counted between a compound's cations, and only one for an H on a non-metal. Bader's charges scatter by about 0.1 e between like atoms, and divide a bond between the host's own atoms unreliably.", "kicked_mass_Da": 19.0, "depth_of_the_F_under_the_highest_atom_Å": 0.06, "bonds_to_the_rest_Å": {"F–Si": [1.62]}, "Bader_charges_e": {"the_kicked_F": -0.86, "mean_of_the_atoms_that_hold_it": {"Si": 0.84}}, "the_slab's_gap_on_these_k_points_eV": 1.64}, "frozen_removal_energy": {"about": "The energy to take the kicked atoms far away with every atom frozen, theirs and the slab's, as single points on the r²SCAN structure. The slab and the free atoms are each neutral, and each the lowest that a few starting spins led to. The other methods start from r²SCAN's electronic states, and only rVV10 has long-range dispersion. Nothing relaxes, so it's more than a desorption energy.", "eV": {"r²SCAN": 5.82, "r²SCAN+rVV10": 5.86, "PBEsol": 6.19, "RPBE": 5.59, "HSE06": 5.72}, "the_methods": "agree that it costs energy", "spread_eV": 0.59, "spread_%_of_r²SCAN's": 10.2, "moments_in_r²SCAN_μB": {"free F": 1, "the slab that is left": 1.0}}, "trials_in_r²SCAN": [{"kick_eV": 6.42, "outcome": "F comes clear, but would fall back", "after_fs": 77, "steps_calculated": 53, "highest_rise_Å": 3.03, "kinetic_energy_along_the_normal_eV": 0.46, "binding_that_remains_eV": 0.72, "spare_eV": -0.3, "gained_by_changes_of_spin_state_eV": 0.04, "drift_of_the_total_energy_%_of_the_kick": 0.6}, {"kick_eV": 6.773, "outcome": "F leaves", "after_fs": 64, "steps_calculated": 47, "highest_rise_Å": 3.0, "kinetic_energy_along_the_normal_eV": 0.91, "binding_that_remains_eV": 0.72, "spare_eV": 0.17, "gained_by_changes_of_spin_state_eV": 0.02, "drift_of_the_total_energy_%_of_the_kick": 0.4}, {"kick_eV": 8.454, "outcome": "F leaves", "after_fs": 46, "steps_calculated": 35, "highest_rise_Å": 3.04, "kinetic_energy_along_the_normal_eV": 2.85, "binding_that_remains_eV": 0.69, "spare_eV": 2.12, "gained_by_changes_of_spin_state_eV": 0.04, "drift_of_the_total_energy_%_of_the_kick": 0.5}], "the_slowest_flight_that_left": {"about": "In r²SCAN, after the kick of 6.773 eV. The rise, the kinetic energy and the pull are along the normal, for the centre of mass of the kicked atoms with any ligands that hung on them, less any that have broken away. Their moment is that within the PAW spheres, which hold only part of it.", "columns": ["fs", "rise_Å", "kinetic_energy_eV", "the_cell's_potential_energy_eV", "pull_back_eV_per_Å", "moment_μB"], "rows": [[6.77, 0.53, 5.24, 1.5, 3.82, 0.0], [14.83, 1.06, 3.43, 3.11, 2.91, 0.0], [23.83, 1.54, 2.23, 4.18, 2.11, 0.0], [35.83, 2.05, 1.45, 5.02, 1.12, 0.42], [49.33, 2.53, 1.09, 5.46, 0.51, 0.47], [64.33, 3.0, 0.91, 5.56, 0.19, 0.51]], "hardest_pull_eV_per_Å": 3.82, "at_a_rise_of_Å": 0.53, "as_F_comes_clear": {"angle_from_the_normal_deg": 16, "kinetic_energy_of_its_sideways_motion_eV": 0.07, "kinetic_energy_of_the_slab_eV": 0.26, "largest_move_of_an_atom_of_the_slab_Å": 0.47}}, "least_energy_of_a_particle_that_could_give_the_kick": {"about": "By the kinematics of one elastic head-on collision, from the r²SCAN threshold. They hold only for one direct hit from behind the atom, as by an electron that has crossed a thin foil, and aren't thresholds for a plasma's ions.", "an_ion_eV": {"He": 11.6, "Ne": 6.65, "Ar": 7.61, "Kr": 11.0, "Xe": 15.0}, "an_electron_keV": 54.6}, "tests_of_the_method": {"The frozen removal energy in r²SCAN on a Γ-centred 3×3 mesh": {"eV": 5.82, "difference_eV": 0.0, "difference_%": 0.0}}, "structure": {"about": "In Å, with atoms counted from 0.", "cell": [[11.067, 0.0, 0.0], [0.0, 11.067, 0.0], [0.0, 0.0, 24.6]], "symbols": ["Si", "Si", "Ge", "Si", "Ge", "Si", "Ge", "Ge", "Ge", "Si", "Ge", "Si", "Si", "Si", "Ge", "Ge", "H", "H", "H", "H", "H", "H", "H", "H", "H", "H", "H", "H", "H", "H", "H", "H", "Si", "Ge", "Ge", "Si", "Ge", "Si", "Si", "Ge", "Si", "Ge", "Si", "Ge", "Si", "Ge", "Ge", "Si", "Ge", "Si", "Si", "Ge", "Si", "Ge", "Ge", "Si", "Ge", "Si", "Si", "Ge", "Ge", "Ge", "Si", "Si", "Si", "Ge", "Si", "Ge", "Si", "Ge", "Si", "Ge", "H", "H", "H", "H", "H", "H", "F", "H"], "positions": [[8.3, 5.533, 2.959], [0.0, 8.3, 2.959], [8.3, 0.0, 2.959], [0.0, 2.767, 2.959], [2.767, 5.533, 2.959], [5.533, 8.3, 2.959], [2.767, 0.0, 2.959], [5.533, 2.767, 2.959], [9.683, 4.15, 4.343], [1.383, 6.917, 4.343], [9.683, 9.683, 4.343], [1.383, 1.383, 4.343], [4.15, 4.15, 4.343], [6.917, 6.917, 4.343], [4.15, 9.683, 4.343], [6.917, 1.383, 4.343], [7.483, 4.721, 2.046], [9.133, 6.326, 2.044], [0.831, 9.102, 2.049], [10.237, 7.505, 2.044], [7.467, 10.225, 2.018], [9.121, 0.841, 2.006], [10.257, 1.954, 2.036], [0.807, 3.582, 2.037], [3.584, 6.371, 2.0], [1.93, 4.685, 2.029], [6.342, 9.119, 2.042], [4.724, 7.488, 2.036], [1.928, 10.234, 2.017], [3.598, 0.842, 2.015], [6.372, 3.599, 2.017], [4.704, 1.916, 2.021], [0.056, 5.514, 5.701], [2.755, 8.278, 5.744], [11.066, 0.047, 5.764], [2.719, 2.81, 5.667], [5.534, 5.534, 5.722], [8.258, 8.298, 5.682], [5.547, 11.046, 5.717], [8.335, 2.74, 5.788], [1.365, 4.124, 7.128], [4.162, 6.918, 7.227], [1.403, 9.707, 7.062], [4.109, 1.385, 6.986], [6.937, 4.165, 7.062], [9.666, 6.901, 6.989], [6.907, 9.66, 7.169], [9.718, 1.401, 7.234], [2.728, 5.482, 8.615], [5.542, 8.302, 8.648], [2.771, 11.052, 8.37], [5.537, 2.774, 8.367], [8.278, 5.544, 8.364], [11.062, 8.328, 8.373], [8.338, 11.06, 8.637], [0.039, 2.767, 8.577], [4.228, 4.074, 9.955], [6.989, 6.836, 9.851], [4.092, 9.768, 9.844], [6.826, 1.434, 9.943], [9.634, 4.236, 9.859], [1.292, 6.976, 9.937], [9.771, 9.61, 9.924], [1.458, 1.296, 9.82], [6.069, 5.078, 11.119], [8.799, 7.776, 11.136], [4.994, 0.447, 11.119], [7.779, 3.32, 11.174], [10.53, 6.045, 11.149], [2.279, 8.866, 11.131], [0.52, 10.588, 11.05], [3.259, 2.173, 11.159], [5.723, 5.49, 12.509], [8.369, 8.154, 12.568], [2.828, 2.523, 12.598], [5.347, 0.036, 12.507], [10.87, 5.648, 12.545], [8.191, 2.976, 12.622], [0.161, 11.066, 12.557], [2.663, 8.54, 12.59]], "held_atoms": [0, 1, 2, 3, 4, 5, 6, 7, 8, 9, 10, 11, 12, 13, 14, 15, 16, 17, 18, 19, 20, 21, 22, 23, 24, 25, 26, 27, 28, 29, 30, 31], "kicked_atoms": [78], "direction_of_the_kick": [0, 0, 1], "moves_of_over_0.2_Å_by_the_end_of_the_trial_at_6.773_eV": {"Si 62": [0.07, 0.09, 0.2], "Si 63": [-0.09, -0.07, 0.21], "Si 70": [-0.03, 0.03, 0.47], "F 78": [0.29, -0.35, 3.0], "H 79": [0.15, -0.17, -0.02]}}, "run_times": ["r²SCAN relaxation in VASP (80 atoms): 307 s on 32 vCPUs (AMD EPYC).", "single point in VASP (r²SCAN), 7 runs (79 to 80 atoms): 78 to 346 s each on 32 vCPUs (AMD EPYC, Intel Xeon).", "single points of a free atom or molecule in VASP, in several spin states (r²SCAN) (1 atoms): 45 s on 16 vCPUs (AMD EPYC).", "a leg of a r²SCAN trajectory in VASP, 5 runs (80 atoms): 953 to 5,170 s each on 32 vCPUs (AMD EPYC).", "single points in VASP (r²SCAN, r²SCAN+rVV10, PBEsol, RPBE), 2 runs (79 to 80 atoms): 202 to 393 s each on 32 vCPUs (AMD EPYC).", "single points of a free atom or molecule in VASP, in several spin states (r²SCAN, r²SCAN+rVV10, PBEsol, RPBE) (1 atoms): 59 s on 16 vCPUs (AMD EPYC).", "r²SCAN single point in VASP, with Bader's charges by critic2 (80 atoms): 73 s on 32 vCPUs (AMD EPYC).", "single points in VASP (r²SCAN, HSE06), 2 runs (79 to 80 atoms): 878 to 1,993 s each on 32 vCPUs (AMD EPYC, Intel Xeon).", "single points of a free atom or molecule in VASP, in several spin states (r²SCAN, HSE06) (1 atoms): 47 s on 16 vCPUs (AMD EPYC)."]}